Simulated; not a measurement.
{"formula": "Rb2CoS2", "space_group": "Ibam", "property": "effective masses", "method": {"name": "r²SCAN+rVV10 without spin–orbit coupling or phonons, as the bare bands' conductivity masses, averaged over each edge's carriers at 300 K", "program": "The DFT code and BoltzTraP2 26.3.1", "known_error": "We have no test on magnets or on bands as narrow as its electrons' and holes', whose masses depend strongly on the functional, and whose real carriers often hop as small polarons."}, "notes": ["A carrier's mass is the harmonic mean over directions.", "The distance to the next band is the least at one k-point, among the states within 0.1 eV of the edge.", "The moments are held in their order, which a real crystal may have lost at 300 K. Another order, even of nearly the same energy, can halve or double a heavy mass.", "Values are capped at 50 mₑ. A heavier mass is only rough, and the interpolation's noise can make it far too light.", "Coordinates of k are in the reciprocal axes of the conventional cell.", "The remaining notes are on the crystal's structure and ground state.", "Without a U, the gap in r²SCAN+rVV10 of a compound with moments on an open d shell can be several times too narrow.", "r²SCAN+rVV10 can choose the wrong magnetic order, or give one to a crystal that really has none."], "caution": "Some of these results are doubtful; see the notes after them.", "structure": {"cell": {"a": 6.887, "b": 13.056, "c": 6.135}, "sites": [["Rb", "8j", 0.1609, 0.352, 0], ["Co", "4a", 0, 0, 0.25], ["S", "8j", 0.175, 0.0966, 0]], "relaxed_in": "r²SCAN+rVV10", "starting_structure": "a calculated one from the Materials Project"}, "values": {"electron_mass_mₑ": 11, "electron_masses_by_direction_mₑ": {"along c": 4.1, "along a": 46, "along b": "over 50"}, "electron_density_of_states_mass_mₑ": 15, "effective_density_of_conduction_states_at_300_K_per_cm3": 1.4e+21, "conduction_bottom_at": "zone-boundary point k = (0.5, 0, 0.5)", "distance_to_the_next_conduction_band_of_its_spin_eV": 0.05, "hole_mass_mₑ": 3.8, "hole_masses_by_direction_mₑ": {"along c": 1.3, "along b": "over 50", "along a": "over 50"}, "hole_density_of_states_mass_mₑ": 12, "effective_density_of_valence_states_at_300_K_per_cm3": 1.1e+21, "valence_top_at": "zone-boundary point k = (0, 0.5, 0.5)", "distance_to_the_next_valence_band_of_its_spin_eV": 0.04}, "ground_state": {"method": "r²SCAN+rVV10", "program": "dft", "energy_above_hull_meV_per_atom": 0, "magnetic_order": "antiferromagnetic"}, "notes_on_the_results": {"notes": ["Electrons, whose edge lies at the zone-boundary point k = (0.5, 0, 0.5): 4.09 mₑ along c, 46.1 along a and 360 along b, with a harmonic mean of 11.2. Their density-of-states mass, with all bands and valleys, is 14.8 mₑ. At the edge's own wavevector, the next band of its spin lies 0.12 eV higher. Among the states within 0.1 eV of the edge, that vertical distance falls to about 0.05 eV.", "The valence band comes within 0.02 eV of its top at the zone-boundary point k = (0.5, 0, 0.5) too.", "Holes, whose edge lies at the zone-boundary point k = (0, 0.5, 0.5): 1.28 mₑ along c, 300 along b and 740 along a, with a harmonic mean of 3.81. Their band comes within 0.02 eV of that edge at the zone-boundary point k = (0.5, 0, 0.5), where the gap counts as direct. Their density-of-states mass, with all bands and valleys, is 12.3 mₑ. At the edge's own wavevector, the next band of its spin lies 0.15 eV lower. Among the states within 0.1 eV of the edge, that vertical distance falls to about 0.04 eV.", "The gap of these bands, 1.59 eV, is well under HSE06's, 3.74, but HSE06 can overstate the gaps of such compounds, so either may be the nearer."]}, "run_times": {"this_property": ["r²SCAN+rVV10 single point with band energies, 6 runs (10 atoms, 147 k-points, spin-polarised): from 12 s (bands at 2 k-points) to 65 s (bands at 320 k-points) on 16 vCPUs (AMD EPYC), summing to 4.2 min.", "BoltzTraP2, band interpolation and Boltzmann transport (10 atoms, 10 bands, 516 irreducible k-points): 7 s on 4 vCPUs (AMD EPYC).", "Together these used 67 vCPU-minutes."]}}